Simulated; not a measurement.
{"formula": "NiIr2Zn4", "space_group": "I4/mmm", "property": "optical response and colour of a metal", "method": {"name": "r²SCAN", "program": "dft", "known_error": "In our tests on 21 metals, its reflectance near 633 nm missed the measured one by 4 percentage points in the median, but by 19 to 28 in copper, TiN and AuAl₂, and in an earlier test by 38 in VN."}, "notes": ["The spectrum is that of independent particles, without local fields or spin–orbit coupling. The free electrons' damping isn't calculated, but taken as 0.1 eV. The transitions between bands are smeared by 0.1 eV, and their lifetimes, which would smooth peaks and dips, are left out.", "A reflectance is a flat surface's at normal incidence, and the colour is that of its mirror reflection in daylight. They and ε are means over polarisations. The film is free-standing and has that mean ε, and the sunlight is AM1.5G. The sphere is far smaller than the wavelength, and a value for a range is a mean over photon energy.", "The lowest plasmon is taken as the first energy at which ε₁ rises through zero with an ε₂ under 2, or under 5 if that zero is sharp. The strongest peak of energy loss can lie far higher. Over 8 eV ε₁ often grazes zero, so the plasmon can be many eV wide, and another zero could have counted. Its energy hasn't been tested against measurement."], "values": {"unscreened_plasma_energy_of_free_electrons_eV": 4.36, "least_unscreened_plasma_energy_over_polarisations_eV": 3.48, "polarisation_of_plasmon_and_onset": "across c", "lowest_plasmon_eV": 13.51, "interband_onset_eV": null, "reflectance_percent": {"450 nm": 57, "550 nm": 57, "633 nm": 62, "650 nm": 63}, "permittivity_at_633_nm": {"ε1": -6.9, "ε2": 19}, "interband_ε2": {"0.5 eV": 34, "0.75 eV": 32, "1 eV": 42, "1.25 eV": 41, "1.5 eV": 27, "2 eV": 18, "3 eV": 9.3, "5 eV": 7.9}, "plasmonic_quality_−ε1/ε2_at_633_nm": 0.36, "colour_CIELAB": {"L*": 81, "a*": 2, "b*": 1, "C*": 3}, "sunlight_absorbed_by_an_opaque_piece_percent": 39, "daylight_through_a_10_nm_film_percent": 26, "width_of_hyperbolic_range_eV": 0.0, "absorption_of_a_small_sphere_in_water_um2_per_um3": {"400 to 700 nm": 19, "700 to 1350 nm": 4.2}, "mean_interband_ε2_from_800_to_2500_nm": 35}, "structure": {"cell": {"a": 5.802, "c": 5.967}, "sites": [["Ni", "2a", 0, 0, 0], ["Ir", "4c", 0, 0.5, 0], ["Zn", "8f", 0.25, 0.25, 0.25]], "relaxed_in": "r²SCAN", "starting_structure": "a calculated one from the Alexandria database"}, "ground_state": {"method": "r²SCAN", "program": "dft", "energy_above_hull_meV_per_atom": 27, "magnetic_order": "none"}, "notes_on_the_results": {"notes": ["The free electrons' plasma energy is 4.36 eV (4.7 across c and 3.5 along c). The plasmon is given for light polarised across c, where the crystal conducts best. That polarisation's ε₁ first rises through zero at 0.66 eV, but with an ε₂ of 34 that is too damped to count as a plasmon. The lowest zero that is sharp, or has little loss, is the plasmon at 13.51 eV.", "Up to 8 eV, the mean ε₂ of the transitions between bands has local peaks of 42 at 1.0 eV and 8.6 at 5.4 eV. For light polarised across c, the ε₂ of the transitions between bands is already over 1 at 0.3 eV, the lowest energy that is looked at, so no onset is given. A clear window, in which it stays under 1 just above the plasmon, is looked for only where the plasmon lies under 5 eV.", "At 633 nm, by axis, ε is −12 + 18i across c and 2.8 + 21i along c. Depending on the polarisation, it reflects 67% across c and 52% along c, a contrast of 15 points.", "Between 0.5 and 5 eV, a small sphere of it in water absorbs with its most prominent peak at 3.52 eV, where its cross-section for each volume is 54 μm² per μm³ and ε is −1.3 + 5.6i. The sphere's plasmon needs ε₁ near −3.5 and a small ε₂.", "From 5.35 eV to 8 eV, the highest that is looked at, ε₁ is negative for one polarisation and positive for another, and that is the widest of several such stretches. But to count as hyperbolic it has to be larger in size than ε₂ in both, and no such range is 0.05 eV wide. Within that stretch it comes nearest at 5.50 eV, where ε is 1.1 + 7.6i across c and −1.4 + 9.4i along c."]}, "run_times": {"this_property": ["r²SCAN single point with independent-particle optics (7 atoms, 576 k-points, 288-point k-mesh for the optics, 98 bands, k·p interpolation between the k-points): 64 s on 4 vCPUs (AMD EPYC)."]}}